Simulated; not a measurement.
{"formula": "Sr2PdInO6", "space_group": "P2_1/c", "property": "Bader charges", "method": {"name": "r²SCAN, with Bader's analysis of the density", "program": "our DFT code", "known_error": "In our tests on over 100 crystals, our DFT code's and VASP's mean charges of an element differed by 0.01 e in the median, and by about 0.3 e at most, in perchlorates, where our DFT code's match a calculation with all the electrons."}, "notes": ["A Bader charge is not an oxidation state: in a salt it's usually smaller, and in an alloy it also counts how the atoms share the space.", "Our own script averages the atoms' charges, and gives any maximum of the density on a bond between two like atoms of a non-metal or metalloid to those atoms.", "Electrons between the atoms, as in an electride, count as an atom's unless the density has a maximum there.", "The remaining notes are on the crystal's structure and ground state.", "Without a U, r²SCAN can turn an insulating oxide or halide with moments into a metal.", "r²SCAN can give a metal moments that are too large, or that the real one lacks, and can choose the wrong order."], "structure": {"cell": {"a": 5.701, "b": 5.711, "c": 9.833, "beta": 125.1}, "sites": [["Sr", "4e", 0.2418, 0.0368, 0.7494], ["Pd", "2a", 0, 0, 0], ["In", "2d", 0.5, 0, 0.5], ["O", "4e", 0.1621, 0.2216, 0.4608], ["O", "4e", 0.2383, 0.7046, 0.461], ["O", "4e", 0.3146, 0.0142, 0.2405]], "relaxed_in": "r²SCAN", "starting_structure": "a calculated one from the Alexandria database"}, "values": {"mean_charges_e": {"Sr": 1.63, "Pd": 1.62, "In": 1.98, "O": -1.14}, "mean_basin_volumes_Å3": {"Sr": 15.9, "Pd": 10.4, "In": 11.0, "O": 13.0}}, "ground_state": {"method": "r²SCAN", "program": "our DFT code", "energy_above_hull_meV_per_atom": 64, "magnetic_order": "ferromagnetic"}, "run_times": {"this_property": ["Our DFT code, r²SCAN single point with Bader charges (20 atoms, 336 k-points, spin-polarised): 60 s on 16 vCPUs (AMD EPYC)."]}}